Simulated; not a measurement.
{"formula": "Tl", "space_group": "P6_3/mmc", "property": "the elastic constants, and the bulk, shear and Young's moduli", "method": {"name": "small strains, starting from the crystal as relaxed in PBE+D3", "program": "our DFT code", "run_in": "PBE+D3", "as_run": ["Our DFT code strained the relaxed crystal, in PBE+D3."], "in_general": "The cell is strained slightly along each independent direction, its atoms are relaxed, and the elastic constants are read from the stresses, in the ground state's own method and magnetic order. The moduli are Hill's means for a dense polycrystal at 0 K. They say how a perfect crystal gives at first, and nothing of when it yields or breaks. Our DFT code, VASP or ABINIT gives the forces and stresses, and our own scripts fit the constants to them. Outside our DFT code they also relax the atoms, and they correct VASP's stress for its cutoff."}, "notes": ["Our DFT code strained the relaxed crystal, in PBE+D3."], "structure": {"cell": {"a": 3.504, "c": 5.559}, "sites": [["Tl", "2c", "1/3", "2/3", 0.25]], "relaxed_in": "PBE+D3", "starting_structure": "a measured one from the Crystallography Open Database"}, "values": {"bulk_modulus_in_GPa": 33, "shear_modulus_in_GPa": 8, "Young's_modulus_in_GPa": 21}, "notes_on_the_results": {"notes": ["Elastic constants in GPa (atoms relaxed under strains of about 2%, x along a and y in the plane of a and b): C₁₁ = 39.9, C₁₂ = 30.2, C₁₃ = 25.5, C₃₃ = 55.4, C₄₄ = 9.1.", "A polycrystal, by Hill's mean: bulk modulus 32.9 GPa, shear modulus 7.6 GPa, Young's modulus 21.3 GPa, Poisson's ratio 0.39."]}, "run_times": {"this_calculation": ["Our DFT code, PBE+D3 relaxation in a fixed cell for the elastic constants, 2 runs (2 atoms, 7,935 k-points, 1 step): 3 to 4 s each on 4 vCPUs (AMD EPYC).", "Our DFT code, PBE+D3 relaxation in a fixed cell for the elastic constants, 2 runs (2 atoms, 7,935 k-points, 3 steps): 10 to 16 s each on 16 vCPUs (AMD EPYC).", "Together these used 7.4 vCPU-minutes."]}}